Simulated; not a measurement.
{"formula": "HgZnSe2", "space_group": "Pna2_1", "property": "point defect", "of": {"defect": "Se vacancy", "site": ["Se", "4a", 0.0963, 0.1387, 0.6113]}, "method": {"name": "r²SCAN+rVV10 supercell at one k-point, searched from several starting structures in PBEsol, corrected for its size, and set against HSE06's band edges", "program": "VASP 6.6.1, with our DFT code for the band edges and the permittivity, and pydefect 0.10.1 for the correction", "known_error": "Seven anion vacancies' levels were 0.6 eV from measured ones on average; formation energies were 0.5 eV off for Schottky and Frenkel pairs, nearly all in halides, and a like calculation of neutral oxygen vacancies was 0.8 eV off."}, "notes": ["Only the nearest neighbours are listed, so longer bonds may be left out.", "The remaining notes are on the crystal's structure and ground state.", "Without spin–orbit coupling, a narrow gap in r²SCAN+rVV10 of a compound of Sb, Te, Hg or Tl can be too wide as well as too narrow."], "caution": "Some of these results are doubtful; see the notes after them.", "structure": {"cell": {"a": 7.162, "b": 8.323, "c": 6.83}, "sites": [["Hg", "4a", 0.0875, 0.1241, 0], ["Zn", "4a", 0.0788, 0.6255, 0.0027], ["Se", "4a", 0.0678, 0.6113, 0.6452], ["Se", "4a", 0.0963, 0.1387, 0.6113]], "relaxed_in": "r²SCAN+rVV10", "starting_structure": "a calculated one from the Alexandria database"}, "values": {"host_band_gap_eV": 1.07, "stable_charges": [2, 0], "further_charges_may_be_stable": true, "transition_levels": [{"charges": "+2/0", "above_valence_band_eV": 0.47, "below_conduction_band_eV": 0.6}], "formation_energy_with_fermi_level_at_valence_band_top_eV": {"+2": 0.52, "0": 1.47}, "formation_energy_with_fermi_level_in_mid_gap_eV": 1.47, "growth_for_these_energies": {"favours_the_defect": "most", "chemical_potentials_from_elements_at_0_K_eV": {"Se": -0.51}, "in_equilibrium_with": ["the phases into which the crystal would decompose, in its place", "elemental Hg", "solid HgSe from the Materials Project"]}, "opposite_growth": {"chemical_potentials_from_elements_at_0_K_eV": {"Se": 0.0}, "in_equilibrium_with": ["the phases into which the crystal would decompose, in its place", "elemental Se"], "adds_to_formation_energy_eV": 0.51}}, "ground_state": {"method": "r²SCAN+rVV10", "program": "our DFT code", "energy_above_hull_meV_per_atom": 20, "magnetic_order": "none"}, "notes_on_the_results": {"notes": ["Charges from +2 to 0 were calculated, in a supercell of 48 atoms whose images lie 9.9 Å apart. There, at one mean-value k-point, away from Γ, VASP relaxed nine defect structures with PBEsol, and then, with r²SCAN+rVV10, the best at each charge that the defect held. A relaxation stops, often at its first step in the second functional, once it is predicted to gain under 4 meV more in the first or 8 meV in the second, and that gain is counted. One that runs out of steps may have up to 50 meV left. The size correction (after Kumagai and Oba) uses a static permittivity of 13.9 to 15.2 by axis. Of two sites it is on the one that is lowest at a charge of +2, by 0.01 eV in PBEsol. Its other charges were started only there, and on another site its levels may differ.", "Aligned by the mean electrostatic potential, HSE06's valence-band top lies 0.28 eV below r²SCAN+rVV10's, and its conduction-band bottom 0.28 eV above r²SCAN+rVV10's, whose gap is 0.51 eV with the supercell's settings. These values leave out spin–orbit coupling, which narrows the ground state's gap by 0.10 eV. Unless it is said below, a deep level stays put while those edges move, so its depth changes by that edge's shift.", "The level (+2/0) takes more than one electron at once, and there the charge +1 lies at most 0.47 eV higher (which is what a free hole adds to the charge of 0), so the size of any negative U isn't known.", "At a charge of +2, its 2 nearest Zn (at first 2.44 Å away) move about 0.65 Å outwards, and its 2 nearest Hg (at first 2.66 Å away) move about 0.6 Å outwards. At a charge of 0, one Hg atom nearby moves 2.0 Å towards the site, and then has 2 Zn at 2.85 to 2.92 Å and 1 Hg at 3.52 Å.", "These energies put the crystal 20 meV per atom above its competing phases of other formulas, which is within the functional's error, so it is taken as level with them, which narrows the chemical potentials' range or fixes them.", "No run was made at a negative charge, since the search stops where PBEsol shows no level of the defect's own for more electrons, so such a state isn't ruled out.", "Another form of this crystal is 3 meV per atom lower, so this one may be unstable to a distortion that this supercell can't hold."]}, "run_times": {"this_property": ["Our DFT code, r²SCAN single point, 2 runs (16 atoms): 31 s (36 k-points) and 46 s (96 k-points) on 4 vCPUs (AMD EPYC).", "Our DFT code, r²SCAN single point with band energies (16 atoms, 72 k-points, bands at 93 k-points): 37 s on 16 vCPUs (AMD EPYC).", "Our DFT code, r²SCAN single point with band energies, 2 runs (16 atoms, bands at 4 k-points): 30 s (54 k-points) and 61 s (72 k-points) on 4 vCPUs (AMD EPYC).", "Our DFT code, HSE06 single point (16 atoms, 54 k-points): 2.6 min on 32 vCPUs (AMD EPYC).", "Our DFT code, r²SCAN DFPT Γ-point phonons, permittivity and Born charges with their ground state (16 atoms, 96 k-points, further k-points of its own for the field's response): 5.2 min on 16 vCPUs (AMD EPYC).", "pydefect, finite-size charge corrections, 17 runs: 2 to 6 s each on 4 vCPUs (AMD EPYC), summing to 56 s.", "Its runs, timed or not, include those on the perfect crystal, and any on an element, but not those behind its hull of competing phases."]}}